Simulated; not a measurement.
{"material": "Pnma SrRuO₃(010) on Cmcm CrB(010)", "family": "joints between two conductors", "design": {"substrate": "CrB", "film": "SrRuO3", "fit": 1}, "method": "One abrupt interface between two stoichiometric slabs in vacuum, at 0 K, with the film strained to the substrate. Indices are on the axes of each space group's standard setting. Each crystal was relaxed beforehand in r²SCAN+rVV10 in VASP. The learned potential PET-MAD ranked its faces and endings, and with D3 chose the arrangement, and but for magnetic metals and some other magnets set the film's thinning and inner displacements and each slab's far face, which DFT holds as they are. r²SCAN+rVV10 in our DFT code (PAW, 480 eV, dipole correction) relaxed up to 6 Å on each side of the interface, and the same atoms of each slab alone, for up to three pairs of endings. The values are those of the pair with the highest work of separation less the cost of its two cuts, which is the potential's less what the bare slabs gain in DFT. CrB, which isn't taken to be a magnet, has no spin as a bare slab in those relaxations. Where that lowers it, the joined cell is also started from the lowest slab's spins, in both directions. Each cell's lowest state counts, and those single points give the energies and the levels.", "check_against_measurements": {"summary": "The works were compared with published values for 30 pairs. The 6 pairs of solid elements, whose values rest on estimated surface energies, were 0.27 J/m² off (root mean square), but the 24 of a metal on a carbide, nitride or boride, mostly measured as liquid drops and then raised by 28% (the median by which the solid metals' calculated surface energies exceed their liquids' measured surface tensions), were 1.3 J/m² too high on average, and their differences hardly beat predicting none (1.15 against 1.26 J/m²). The work functions of 41 faces, nearly all of elements, were 0.31 eV off, and 0.11 eV too low on average. Works between other compounds, and the distance, are unchecked. About a fifth of the library was added after this comparison: most of its magnets, ordered alloys and semimetals, every crystal of over 24 atoms, and those with Pr, Nd or a noble gas.", "properties": {"work of separation": {"bar": "missed, with an error in a change of 1.18 J/m², against a bar of 0.45 and 1.44 for predicting no change", "least_change_taken_as_resolved": "1.45 J/m²"}, "contact potential": {"bar": "missed, with an error in a change of 0.41 eV, against a bar of 0.30 and 0.82 for predicting no change", "least_change_taken_as_resolved": "0.45 eV"}}}, "warnings": ["Nothing tests how far the two crystals would react in time, or whether this interface could be grown. Other faces, endings or oxygen contents can give very different values."], "caution": "Some of these results are doubtful; see the notes after them.", "substrate": {"formula": "CrB", "space_group": "Cmcm", "lattice_lengths_A": [2.905, 7.79, 2.899], "face": "(010)", "cells_in_the_ending": 1, "outer_planes_before_relaxing": "Cr, B at 0.6 Å, B at 1.6 Å, Cr at 2.3 Å", "on_the_relaxed_bare_face": "each element's outermost atom lies at a depth of 0.0 Å for Cr and 0.4 Å for B", "bare_work_function_eV": null}, "film": {"formula": "SrRuO3", "space_group": "Pnma", "lattice_lengths_A": [5.531, 7.848, 5.568], "face": "(010)", "cells_in_the_ending": 1, "outer_planes_before_relaxing": "Ru₂O₂, O₂ at 0.5 Å, Sr₂O₂ at 2.2 Å", "on_the_relaxed_bare_face": "each element's outermost atom lies at a depth of 0.0 Å for O, 0.3 Å for Ru and 2.1 Å for Sr", "note": "The lattice lengths are the unstrained crystal's, and the bare levels the strained film's.", "bare_work_function_eV": 5.04}, "fit": "1 cell of SrRuO₃(010) on 4 of CrB(010), with [100] along [001], in 33.7 Å² and 78 atoms; the film is strained by +4.8% and +4.3% in the plane and −5.0% along its normal", "values": {"work_of_separation_J_per_m2": 5.71, "shortest_distance_across_A": 1.79, "contact_potential_eV": null}, "standard_errors": {}, "definitions": {"work_of_separation_J_per_m2": "The energy to part the interface into two relaxed slabs, with the film still strained.", "shortest_distance_across_A": "The shortest distance between an atom of the substrate and one of the film.", "contact_potential_eV": "The film's work function less the substrate's, on the bare faces that join."}, "search": ["the learned potential PET-MAD, with D3's dispersion, relaxed 32 placings of 4 pairs of endings, and has a work of separation of 6.18 J/m² for this one", "CrB ends, before relaxing and in one cell of its face, in Cr, B at 0.6 Å, B at 1.6 Å, Cr at 2.3 Å", "SrRuO₃ ends, before relaxing and in one cell of its face, in Ru₂O₂, O₂ at 0.5 Å, Sr₂O₂ at 2.2 Å", "in the search, ferromagnetic SrRuO₃ kept its bulk's structure throughout"], "other_endings": [], "bonding": "shortest distance across 1.79 Å (O–Cr, the film's atom first); contacts within 1.17 times their covalent radii and 0.7 Å of both atoms' shortest: O–Cr 11.9 per nm² at 1.79–1.84 Å, Ru–B 5.9 per nm² at 2.41 Å", "structure": {"cell_A": [[5.797, 0.0, 0.0], [0.0, 5.809, 0.0], [0.0, 0.0, 34.56]], "symbols": "Cr B B Cr Cr B B Cr Cr B B Cr Cr B B Cr Cr B B Cr Cr B B Cr Cr B B Cr Cr B B Cr Cr B B Cr Cr B B Cr Cr B B Cr Cr B B Cr Sr Sr O O O O Ru Ru O O Sr Sr O O O O Ru Ru O O Sr Sr O O O O Ru Ru O O", "substrate_atoms": 48, "positions_from_the_learned_potential_A": [[2.17, 2.9, 6.76], [0.73, 1.45, 7.19], [2.17, 1.45, 8.28], [0.73, 0.0, 8.92], [2.17, 1.45, 10.53], [0.72, 0.0, 11.15], [2.17, 0.0, 12.17], [0.73, 1.45, 12.78], [2.17, 2.9, 14.4], [0.73, 1.43, 15.02], [2.17, 1.43, 16.03], [0.69, 0.04, 16.75], [2.17, 5.81, 6.76], [0.73, 4.35, 7.19], [2.17, 4.36, 8.28], [0.73, 2.91, 8.92], [2.17, 4.36, 10.53], [0.72, 2.9, 11.15], [2.17, 2.9, 12.17], [0.72, 4.36, 12.78], [2.17, 0.01, 14.43], [0.72, 4.39, 15.04], [2.18, 4.38, 16.02], [0.75, 2.91, 16.55], [5.07, 2.9, 6.76], [3.62, 1.45, 7.19], [5.07, 1.45, 8.28], [3.62, 0.0, 8.92], [5.07, 1.45, 10.53], [3.62, 0.0, 11.15], [5.07, 0.0, 12.17], [3.62, 1.45, 12.78], [5.07, 2.92, 14.4], [3.62, 1.43, 15.03], [5.07, 1.43, 16.02], [3.58, 5.77, 16.75], [5.07, 5.81, 6.76], [3.62, 4.35, 7.19], [5.07, 4.36, 8.28], [3.62, 2.91, 8.92], [5.07, 4.36, 10.53], [3.62, 2.9, 11.15], [5.07, 2.9, 12.17], [3.62, 4.36, 12.78], [5.07, 5.8, 14.43], [3.63, 4.38, 15.02], [5.07, 4.38, 16.04], [3.65, 2.9, 16.55], [2.04, 4.37, 27.8], [4.94, 1.43, 27.8], [5.09, 4.03, 27.8], [2.19, 1.77, 27.8], [0.55, 0.17, 26.15], [3.45, 5.64, 26.15], [2.17, 1.45, 25.93], [5.07, 4.36, 25.93], [3.79, 2.73, 25.72], [0.89, 3.07, 25.72], [2.3, 4.34, 24.07], [5.2, 1.47, 24.07], [5.05, 4.68, 24.07], [2.15, 1.13, 24.07], [0.89, 3.07, 22.42], [3.79, 2.73, 22.42], [5.07, 4.36, 22.21], [2.17, 1.45, 22.21], [3.45, 5.64, 21.99], [0.55, 0.17, 21.99], [2.04, 4.37, 20.34], [4.94, 1.43, 20.34], [5.09, 4.03, 20.34], [2.19, 1.77, 20.34], [0.55, 0.17, 18.69], [3.45, 5.64, 18.69], [2.17, 1.45, 18.48], [5.07, 4.36, 18.48], [3.79, 2.73, 18.27], [0.89, 3.07, 18.27]], "relaxed_positions_A": [[2.17, 2.9, 6.76], [0.73, 1.45, 7.19], [2.17, 1.45, 8.28], [0.73, 0.0, 8.92], [2.17, 1.45, 10.53], [0.72, 0.0, 11.15], [2.17, 0.0, 12.17], [0.72, 1.45, 12.79], [2.17, 2.9, 14.42], [0.72, 1.45, 15.04], [2.17, 1.45, 16.05], [0.7, 0.02, 16.75], [2.17, 5.81, 6.76], [0.73, 4.35, 7.19], [2.17, 4.36, 8.28], [0.73, 2.91, 8.92], [2.17, 4.36, 10.53], [0.72, 2.9, 11.15], [2.17, 2.9, 12.17], [0.72, 4.36, 12.79], [2.17, 0.01, 14.43], [0.72, 4.37, 15.05], [2.17, 4.36, 16.03], [0.74, 2.92, 16.67], [5.07, 2.9, 6.76], [3.62, 1.45, 7.19], [5.07, 1.45, 8.28], [3.62, 0.0, 8.92], [5.07, 1.45, 10.53], [3.62, 0.0, 11.15], [5.07, 0.0, 12.17], [3.62, 1.45, 12.79], [5.07, 2.91, 14.42], [3.62, 1.44, 15.05], [5.07, 1.45, 16.03], [3.6, 5.79, 16.74], [5.07, 5.81, 6.76], [3.62, 4.35, 7.19], [5.07, 4.36, 8.28], [3.62, 2.91, 8.92], [5.07, 4.36, 10.53], [3.62, 2.9, 11.15], [5.07, 2.9, 12.17], [3.62, 4.36, 12.79], [5.07, 5.8, 14.43], [3.62, 4.36, 15.04], [5.07, 4.36, 16.04], [3.64, 2.89, 16.67], [2.03, 4.38, 27.94], [4.93, 1.43, 27.94], [5.08, 4.04, 27.94], [2.18, 1.77, 27.94], [0.54, 0.17, 26.29], [3.44, 5.64, 26.29], [2.16, 1.45, 26.08], [5.06, 4.36, 26.08], [3.78, 2.74, 25.87], [0.88, 3.07, 25.87], [2.29, 4.34, 24.22], [5.18, 1.47, 24.22], [5.03, 4.68, 24.22], [2.14, 1.13, 24.22], [0.83, 2.99, 22.51], [3.73, 2.82, 22.52], [5.06, 4.38, 22.29], [2.16, 1.44, 22.29], [3.53, 5.72, 22.04], [0.63, 0.1, 22.03], [2.08, 4.33, 20.42], [4.97, 1.49, 20.42], [5.17, 4.02, 20.38], [2.3, 1.79, 20.38], [0.6, 0.12, 18.58], [3.5, 5.69, 18.58], [2.16, 1.46, 18.45], [5.06, 4.35, 18.45], [3.76, 2.77, 18.46], [0.86, 3.04, 18.46]], "largest_force_eV_per_A": 0.072}, "spins_of_the_non_magnet": ["from parallel spins, CrB's bare slab keeps up to 2.2 µB on Cr, by Hirshfeld's partition, and 19.7 µB in all, and lies 0.68 J/m² below its state with no spin", "from that slab's spins, the joined cell gains next to nothing"], "notes_on_the_results": {"warnings": ["The atoms weren't relaxed again with those spins, and only a few collinear starts were tried. r²SCAN often favours magnetism too much, and the real crystal may have none.", "These values can't be compared with those of a calculation that gives CrB no spin.", "The comparison with measurements was made on an earlier build than these single points, and wasn't repeated on theirs."], "why_null": "Values of bare_work_function_eV and contact_potential_eV that aren't known to be sound are left out."}, "run_times": ["structure search with the learned potential PET-MAD and D3 (78 atoms): 284 s on 16 vCPUs (AMD EPYC).", "r²SCAN+rVV10 relaxation of a slab in our DFT code, 3 runs (30 to 78 atoms): 83 to 1,575 s each on 16 vCPUs (Intel Xeon).", "r²SCAN+rVV10 single point of a slab in our DFT code, 3 runs (30 to 78 atoms): 35 to 466 s each on 16 vCPUs (Intel Xeon).", "r²SCAN+rVV10 single point of a slab in our DFT code (48 atoms): 56 s on 8 vCPUs (AMD EPYC).", "r²SCAN+rVV10 single point of a slab, with spin, in our DFT code, 4 runs (30 to 48 atoms): 136 to 535 s each on 8 vCPUs (AMD EPYC, Intel Xeon).", "r²SCAN+rVV10 single point of a slab, with spin, in our DFT code, 3 runs (78 atoms): 519 to 1,020 s each on 16 vCPUs (AMD EPYC, Intel Xeon)."]}